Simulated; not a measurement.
{"property": "core-level binding energies and their shifts (XPS)", "surface": "bare NiSi(010), in the setting Pnma, whose b is the shortest axis", "species": "SiH3(NEt2) ((diethylamino)silane), adsorbed whole. Its Si is bonded to 2 Ni of the surface; 2 of its H are each bonded to 1 Ni of the surface; its N is bonded to 1 Si of the surface.", "structure_from": "r²SCAN+rVV10 in our DFT code relaxed it, after a search with a learned potential. It's the lowest structure found in which the adsorbate stays whole, and its reactions, which may lead lower, weren't searched for. In that functional it lies at -2.35 eV from the clean slab and the free adsorbate.", "series": ["Core levels after adsorption of the monoaminosilanes on bare NiSi(010), in the setting Pnma, whose b is the shortest axis, changing the amino group", "Core levels after adsorption of SiH3(NEt2) on bare silicides and aluminides, changing the compound"], "slab": "The slab was cut from the bulk crystal, with 5 atomic layers. The lowest 2 are held at the bulk's places. Here its cell has 40 Ni, 41 Si, 13 H, 4 C and N in all, on 1.13 nm², which makes 0.89 of the added species per nm². This five-layer slab takes a (1×2) distortion of up to 0.5 Å, which is calculated and not a measured one, and an adsorbate can change it. The clean face is metastable, as a rearranged form of a slab of 80 atoms lies about 0.1 eV lower in r²SCAN+rVV10.", "definition": "A binding energy is the energy that takes one electron out of that atom's core shell, with the other electrons relaxed and the nuclei held, as in the main line of an X-ray photoelectron spectrum (XPS). It counts from the Fermi level. For a shift from a gas, the clean face's work function is added. A shift is this line less the other, so that a positive one is a higher binding energy. Its initial-state part is the change in the depth of the shell's Kohn–Sham level without a hole, and its final-state part is the rest, which is negative where the hole is better screened. Satellites, multiplets and vibrations are left out.", "method": "Plane-wave PAW DFT in VASP 6.6.1, in r²SCAN, RPBE and PBEsol, all on that one structure, with a cutoff of 450 eV, real-space projectors, Gaussian smearing of 0.15 eV, a shifted 3×3 mesh, and the Coulomb kernel cut off across the vacuum. The PAW files are Ni, Si_GW, H, C and N_GW. Each energy is the difference of two self-consistent total energies, with and without the hole (ΔSCF). The hole is spherical and has no spin, and the rest of the core is frozen. The runs have no spin. The electron goes to the Fermi level. Our own classical correction, for a charge and its mirror image with the calculated dipole, takes out the repulsion of the hole's periodic images. Charges are Bader's, from critic2, and count the hole's own. They're only a rough guide to a shift, since a hole makes its atom's basin swell, and the border between two atoms of one element moves easily. So a species' gain of Bader electrons overstates what the hole draws from the slab, most of all where its atom is bonded to the surface. A bond here is a distance within about 0.4 Å of the sum of two covalent radii.", "scale": "The calculation gives only differences, so each functional is made to match one measured line of each element, which no shift depends on: Si 2p3/2 at 107.1 eV in SiH4 gas (our estimate from the 107.3 eV that Ozaki et al., 2016 give for Si 2p, which we take for the doublet's centre); N 1s at 405.52 eV in NH3 gas (as given by Jana and Herbert, 2023); C 1s at 290.84 eV in CH4 gas (as given by Wang and Chong, 2025); Ni 2p3/2 at 852.8 eV from the Fermi level in NiAl (as given by Hsu et al., 1988).", "known_errors": "Our lab check was on faces of metals, clean and with atoms or small molecules. r²SCAN missed 19 measured shifts of the substrate's own top atoms by 0.07 eV on average, or 20% of their mean size (RPBE by 0.06 eV and PBEsol by 0.06 eV), and by 0.1 at most, and had the right sign in 15 of the 15 of 0.2 eV or more. It missed 34 binding energies by 0.20 eV on average, or 0.05% (RPBE by 0.26 eV and PBEsol by 0.27 eV), and by 0.7 at most. In a change of those from one species or surface to another it missed by 0.29 eV, or 23% of the changes' mean size. That met our own marks. It had no case like this one, with such a species on this sort of substrate, so these values' errors may be larger. The scale of Ni is set in a metallic crystal, and carries over to other materials less well. On such scales r²SCAN's binding energies of gases were off from measurements by -0.1 to +0.1 eV for Sn, -1.2 to -0.3 eV for Ti, -1.1 to -0.3 eV for Cr, +0.3 to +0.4 eV for Fe and +0.2 to +0.9 eV for Co (at most 0.3%), and no other element was tested. A distance between such a line and another element's has that error too, and shifts between like compounds should be surer. On the molecules by which we chose the PAW files, r²SCAN's shifts differed on average from those of all-electron PySCF, whose whole core relaxes, by 0.18 eV for Si (7%; 6 molecules; 0.11 eV in the final-state part alone), 0.04 eV for N (1%; 8 molecules; 0.02 eV in the final-state part alone), 0.05 eV for C (1%; 10 molecules; 0.03 eV in the final-state part alone) and 0.08 eV for Ni (8%; 3 molecules; 0.23 eV in the final-state part alone). In tests on Al, Cu or Ru, a line moved by 0.02 eV on average and 0.07 at most with the holes twice as far apart, at the same coverage (6 holes, in PBEsol); by 0.01 eV on average and 0.02 at most with a finer k-mesh (6 holes, in PBEsol); by 0.04 eV on average and 0.14 at most with a cutoff of 600 eV and exact projectors (6 holes, in r²SCAN). At the top of a tall species the holes' distance moved one by 0.11 eV. No thicker slab of a metal was tested. No shift of a surface species from a free molecule was checked against measurements, and such a one also has the error of the face's vacuum level. The lines are for this coverage, and include the field of the species in the other cells. In three PBEsol tests outside metals, a quarter of the coverage moved a line by 0.14 to 0.37 eV, or 14 to 27% of the species' change to the vacuum level. A line also depends on its structure: bonds 0.02 Å shorter moved one molecule's Hf 4f by 0.22 eV.", "substrate": {"about": "Its own lines are of a hole in a supercell of 96 atoms of the bulk crystal, at the slab's calculated lattice. The scales' crystals have lattices of their own, so even a pure metal's line can differ a little from the one that sets its scale.", "binding_energy_eV": {"Ni 2p3/2": {"r²SCAN": 853.74, "RPBE": 853.68, "PBEsol": 853.66}, "Si 2p3/2": {"r²SCAN": 99.57, "RPBE": 99.68, "PBEsol": 99.77}}, "clean_face's_work_function_eV": {"r²SCAN": 4.72, "RPBE": 4.54, "PBEsol": 4.73}, "work_function_with_the_species_in_r²SCAN_eV": 3.6}, "lines": [{"line": "Si 2p3/2", "atom": "Si1", "which_is": "Si in SiH3(NEt2), bonded to 3 H and N, and to 2 Ni of the surface", "atoms_like_it_with_itself": 1, "bond_lengths_ang": {"H": [1.48, 1.67, 1.71], "N": [1.87], "surface Ni": [2.21, 2.26]}, "height_over_the_clean_face's_outermost_heavy_atom_ang": 2.0, "binding_energy_eV": {"r²SCAN": 101.01, "RPBE": 100.99, "PBEsol": 100.99}, "shifts": [{"from": "the substrate's own line", "eV": {"r²SCAN": 1.44, "RPBE": 1.32, "PBEsol": 1.23}, "initial-state_part_in_r²SCAN_eV": 0.77, "final-state_part_in_r²SCAN_eV": 0.67}, {"from": "free SiH3(NEt2)'s Si bonded to 3 H and N", "eV": {"r²SCAN": -0.81, "RPBE": -0.96, "PBEsol": -0.79}, "initial-state_part_in_r²SCAN_eV": 2.2, "final-state_part_in_r²SCAN_eV": -3.01}], "in_r²SCAN": {"bader_charge_without_and_with_the_hole_e": [2.21, 1.13], "species'_gain_of_bader_electrons_with_the_hole": 1.04, "correction_for_the_hole's_images_already_included_eV": -0.01}}, {"line": "N 1s", "atom": "N2", "which_is": "N in SiH3(NEt2), bonded to 2 C and Si, and to Si of the surface", "atoms_like_it_with_itself": 1, "bond_lengths_ang": {"C": [1.5, 1.51], "Si": [1.87], "surface Si": [1.96]}, "height_over_the_clean_face's_outermost_heavy_atom_ang": 2.0, "binding_energy_eV": {"r²SCAN": 399.85, "RPBE": 399.83, "PBEsol": 399.96}, "shifts": [{"from": "free SiH3(NEt2)'s N bonded to 2 C and Si", "eV": {"r²SCAN": 0.61, "RPBE": 0.45, "PBEsol": 0.56}, "initial-state_part_in_r²SCAN_eV": 3.2, "final-state_part_in_r²SCAN_eV": -2.59}], "in_r²SCAN": {"bader_charge_without_and_with_the_hole_e": [-1.61, -1.38], "species'_gain_of_bader_electrons_with_the_hole": 0.54, "correction_for_the_hole's_images_already_included_eV": -0.03}}, {"line": "C 1s", "atom": "C3", "which_is": "C in SiH3(NEt2), bonded to 2 H, N and C", "atoms_like_it_with_itself": 2, "bond_lengths_ang": {"H": [1.09, 1.09], "N": [1.5], "C": [1.52]}, "height_over_the_clean_face's_outermost_heavy_atom_ang": 2.5, "binding_energy_eV": {"r²SCAN": 285.96, "RPBE": 285.92, "PBEsol": 285.92}, "shifts": [{"from": "free SiH3(NEt2)'s C bonded to 2 H, N and C", "eV": {"r²SCAN": -0.71, "RPBE": -0.86, "PBEsol": -0.76}, "initial-state_part_in_r²SCAN_eV": 1.56, "final-state_part_in_r²SCAN_eV": -2.27}], "in_r²SCAN": {"bader_charge_without_and_with_the_hole_e": [0.28, -0.8], "species'_gain_of_bader_electrons_with_the_hole": 0.48, "range_of_the_like_atoms'_initial-state_shifts_from_this_one_eV": [0.0, 0.14], "correction_for_the_hole's_images_already_included_eV": -0.05}}, {"line": "C 1s", "atom": "C4", "which_is": "C in SiH3(NEt2), bonded to 3 H and C", "atoms_like_it_with_itself": 2, "bond_lengths_ang": {"H": [1.09, 1.09, 1.1], "C": [1.51]}, "height_over_the_clean_face's_outermost_heavy_atom_ang": 3.0, "binding_energy_eV": {"r²SCAN": 285.13, "RPBE": 285.13, "PBEsol": 285.07}, "shifts": [{"from": "free SiH3(NEt2)'s C bonded to 3 H and C", "eV": {"r²SCAN": -0.64, "RPBE": -0.78, "PBEsol": -0.71}, "initial-state_part_in_r²SCAN_eV": 1.36, "final-state_part_in_r²SCAN_eV": -2.0}], "in_r²SCAN": {"bader_charge_without_and_with_the_hole_e": [-0.02, -1.11], "species'_gain_of_bader_electrons_with_the_hole": 0.42, "range_of_the_like_atoms'_initial-state_shifts_from_this_one_eV": [0.0, 0.18], "correction_for_the_hole's_images_already_included_eV": -0.08}}, {"line": "Ni 2p3/2", "atom": "Ni5", "which_is": "surface Ni bonded to H and 5 Si, and to Si of the species", "atoms_like_it_with_itself": 1, "bond_lengths_ang": {"H": [1.59], "Si": [2.36, 2.41, 2.55, 2.59, 2.64], "species Si": [2.26]}, "height_over_the_clean_face's_outermost_heavy_atom_ang": 0.2, "binding_energy_eV": {"r²SCAN": 853.29, "RPBE": 853.26, "PBEsol": 853.27}, "shifts": [{"from": "the substrate's own line", "eV": {"r²SCAN": -0.45, "RPBE": -0.42, "PBEsol": -0.39}, "initial-state_part_in_r²SCAN_eV": -0.26, "final-state_part_in_r²SCAN_eV": -0.19}], "in_r²SCAN": {"bader_charge_without_and_with_the_hole_e": [-0.18, 0.14], "correction_for_the_hole's_images_already_included_eV": 0.0}}, {"line": "Si 2p3/2", "atom": "Si6", "which_is": "surface Si bonded to 4 Ni and Si, and to N of the species", "atoms_like_it_with_itself": 1, "bond_lengths_ang": {"Ni": [2.3, 2.32, 2.33, 2.64], "Si": [2.47], "species N": [1.96]}, "height_over_the_clean_face's_outermost_heavy_atom_ang": 0.1, "binding_energy_eV": {"r²SCAN": 100.21, "RPBE": 100.25, "PBEsol": 100.35}, "shifts": [{"from": "the substrate's own line", "eV": {"r²SCAN": 0.64, "RPBE": 0.57, "PBEsol": 0.58}, "initial-state_part_in_r²SCAN_eV": 0.61, "final-state_part_in_r²SCAN_eV": 0.03}], "in_r²SCAN": {"bader_charge_without_and_with_the_hole_e": [0.78, 0.03], "correction_for_the_hole's_images_already_included_eV": 0.0}}, {"line": "Ni 2p3/2", "atom": "Ni7", "which_is": "surface Ni bonded to H and 4 Si, and to Si of the species", "atoms_like_it_with_itself": 1, "bond_lengths_ang": {"H": [1.58], "Si": [2.25, 2.33, 2.38, 2.4], "species Si": [2.21]}, "height_over_the_clean_face's_outermost_heavy_atom_ang": 0.2, "binding_energy_eV": {"r²SCAN": 853.77, "RPBE": 853.7, "PBEsol": 853.68}, "shifts": [{"from": "the substrate's own line", "eV": {"r²SCAN": 0.03, "RPBE": 0.02, "PBEsol": 0.01}, "initial-state_part_in_r²SCAN_eV": -0.08, "final-state_part_in_r²SCAN_eV": 0.11}], "in_r²SCAN": {"bader_charge_without_and_with_the_hole_e": [-0.52, -0.12], "correction_for_the_hole's_images_already_included_eV": 0.0}}], "agreement_of_the_functionals": {"shifts_whose_sign_they_agree_on": 7, "shifts_whose_sign_they_disagree_on": 0, "other_shifts_within_0.1_eV_of_zero_in_one_or_more": 1, "their_mean_span": "0.12 eV, or 18% of the shifts' mean size"}, "clean_face's_top_atoms'_binding_energies_in_r²SCAN_eV": ["Si bonded to 4 Ni and Si, 0.0 Å deep: 98.99", "Ni bonded to 4 Si, 0.0 Å deep: 852.90", "Si bonded to 5 Ni, 0.0 Å deep: 99.49", "Ni bonded to 5 Si, 0.1 Å deep: 852.82", "Ni bonded to 6 Si, 1.4 Å deep: 853.49", "Si bonded to 6 Ni and Si, 1.7 Å deep: 99.35", "Ni bonded to 6 Si, 2.0 Å deep: 853.55"], "structure": {"about": "In Å, with z along the outward normal. The atoms with lines are numbered, and the rest of the species and the slab's nearest atoms follow.", "cell_ang": [[10.179, 0.0, 0.0], [0.0, 11.095, 0.0], [0.0, 0.0, 22.0]], "atoms": ["Si1 0.00 0.00 0.00", "N2 0.57 -1.78 0.05", "C3 1.98 -1.98 0.50", "C4 0.03 -4.09 0.99", "Ni5 1.19 0.74 -1.78", "Si6 0.30 -1.75 -1.90", "Ni7 -1.31 -0.07 -1.78", "H -0.20 0.46 1.40", "H -1.64 -0.42 -0.27", "H 1.53 0.64 -0.23", "C -0.39 -2.64 0.82", "C 2.24 -1.56 1.93", "H -0.80 -4.65 1.40", "H 0.88 -4.20 1.66", "H 0.29 -4.54 0.03", "H -1.35 -2.59 0.29", "H -0.54 -2.17 1.80", "H 2.62 -1.40 -0.18", "H 2.24 -3.03 0.34", "H 1.64 -2.13 2.65", "H 3.29 -1.73 2.16", "H 2.03 -0.50 2.08", "Si -0.38 0.82 -3.62", "Ni -1.27 -2.67 -3.31", "Ni 1.28 -3.27 -3.35", "Si 3.09 2.11 -2.03", "Si -2.81 -0.98 -3.39", "Si -2.14 2.17 -2.01", "Si 2.16 -1.02 -3.36", "Ni 1.18 5.41 -1.98", "Ni 3.72 -0.15 -2.03", "Ni 1.34 2.26 -3.82", "Si 0.49 3.23 -1.94", "Ni -3.86 0.60 -2.07", "Si 2.91 6.79 -1.98", "Si -2.23 -4.29 -1.91", "Ni -1.35 4.60 -2.02", "Si 0.36 -2.12 -5.16", "Si 5.42 -1.58 -1.97", "Ni 1.21 0.07 -5.19", "Ni -1.31 -0.60 -5.21", "Si -0.35 6.20 -3.42"]}, "run_times": ["the ground state of a slab in VASP, in PBEsol and then RPBE and then r²SCAN (99 atoms): 1,690 s on 16 vCPUs (Intel Xeon).", "a core hole of a slab in VASP, in PBEsol and then RPBE and then r²SCAN, 7 runs (99 atoms): 1,215 to 2,413 s each on 16 vCPUs (AMD EPYC, Intel Xeon)."]}